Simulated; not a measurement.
{"formula": "MgAl2S4", "space_group": "R-3m", "property": "point defect", "of": {"defect": "Mg on Al's site"}, "method": {"name": "DD-RSH-CAM supercell at one k-point, with the atoms held where r²SCAN+rVV10 left them after a search in PBEsol, and corrected for its size", "program": "VASP 6.6.1, with our DFT code for the band gap and the permittivities, and pydefect 0.10.1 for the correction"}, "notes": ["Charges from +1 to −1 were calculated, in a supercell of 49 atoms whose images lie 9.8 Å apart. There, at one mean-value k-point, away from Γ, VASP relaxed ten defect structures with PBEsol, and then, with r²SCAN+rVV10, the best at each charge that the defect held. A relaxation stops, often at its first step in the second functional, once it is predicted to gain under 4 meV more in the first or 8 meV in the second, and that gain is counted. One that runs out of steps may have up to 50 meV left. The size correction (after Kumagai and Oba) uses a static permittivity of 5.8 to 8.6 by axis.", "VASP then ran DD-RSH-CAM on four of the defect's structures and on the perfect cell, with the atoms held. Those are the states that were stable in r²SCAN or might become so, and the hybrid hasn't tested any other charge. The valence-band top is the perfect cell's highest level, moved by r²SCAN's step from its k-point to the true top, and the gap of 3.7 eV is DD-RSH-CAM's by our DFT code. DD-RSH-CAM's share of exact exchange falls from 100% at short range to 22% at long range, which is the inverse of the crystal's electronic permittivity, and is half way between at 0.4 Å.", "This Mg has no valence electron left to give once the defect's charge is −1, so at +1 the further holes are on the host's atoms. Only the nearest neighbours are listed, so longer bonds may be left out.", "The remaining notes are on the crystal's structure and ground state.", "The gap in r²SCAN+rVV10 is typically 20 to 30% too narrow, by our tests."], "caution": "Some of these results are doubtful; see the notes after them.", "values": {"host_band_gap_eV": 3.74, "stable_charges": [1, 0, -1], "further_charges_may_be_stable": true, "transition_levels": [{"charges": "+1/0", "above_valence_band_eV": 0.43, "below_conduction_band_eV": 3.31}, {"charges": "0/-1", "above_valence_band_eV": 0.83, "below_conduction_band_eV": 2.92}]}, "structure": {"cell": {"a": 3.685, "c": 36.643}, "sites": [["Mg", "3a", 0, 0, 0], ["Al", "6c", 0, 0, 0.2369], ["S", "6c", 0, 0, 0.1224], ["S", "6c", 0, 0, 0.2957]], "relaxed_in": "r²SCAN+rVV10", "starting_structure": "a calculated one from the Materials Project"}, "ground_state": {"method": "r²SCAN+rVV10", "program": "our DFT code", "energy_above_hull_meV_per_atom": 38, "magnetic_order": "none"}, "notes_on_the_results": {"notes": ["As the Fermi level rises through the gap, the defect's charge goes from +1 to 0, then −1. (+1/0) lies 0.43 eV above the valence-band top and 3.31 eV below the conduction-band bottom. (0/−1) lies 0.83 eV above the valence-band top and 2.92 eV below the conduction-band bottom.", "Counting from the valence-band top, the study from r²SCAN+rVV10's energies, in HSE06's gap of 3.0 eV, has (0/−1) at 0.79 eV. That puts (0/−1) 2.20 eV below HSE06's conduction-band bottom. That study's energy at a charge of 0 isn't plain r²SCAN's, whose self-interaction tends to spread a carrier. The trapped hole's energy is taken from its orbital, as calculated in the same structure without that carrier.", "At a charge of −1, it has 4 S at 2.31 to 2.47 Å, where Al had 4 S at 2.16 to 2.33 Å. At a charge of 0, with one unpaired electron and 48% of the atoms' spin on one S, it has 4 S at 2.38 to 2.45 Å, where Al had 4 S at 2.16 to 2.33 Å. At a charge of +1, it has 5 S at 2.40 to 2.89 Å, where Al had 4 S at 2.16 to 2.33 Å, and lies 1.3 Å off the site, and one S atom has moved 1.4 Å towards the defect's site, and two S have formed a bond of 2.09 Å.", "With self-interaction taken out, the study in r²SCAN traps a hole 0.79 eV from the valence-band top, at a charge of 0. Methods can differ by half an eV or more on such a carrier, even on one structure.", "No starting structure put a second hole into the first one's distortion, so a state with two may lie lower than any here, which would deepen its level or add one.", "The remaining notes are on the crystal's structure and ground state.", "The crystal lies 38 meV per atom above another structure of this formula, a measured one (COD 1536643) in space group Pnma."], "on_the_method": {"known_error": "This sort of defect wasn't checked systematically, but donors' levels deeper than 0.1 eV were 0.4 eV from measured ones on average, and anion vacancies' 0.2 eV."}}, "run_times": {"this_property": ["Our DFT code, r²SCAN DFPT permittivity and Born charges with their ground state (7 atoms, 121 k-points, further k-points of its own for the field's response): 24 s on 4 vCPUs (AMD EPYC).", "Our DFT code, RPA@r²SCAN dielectric matrix at one q-point with its ground state (7 atoms, 16 k-points, 1,290 empty bands, 150 eV screening cutoff): 13 s on 16 vCPUs (AMD EPYC).", "Our DFT code, DD-RSH-CAM single point (7 atoms, 100 k-points): 35 s on 16 vCPUs (Intel Xeon).", "Our DFT code, DD-RSH-CAM's screened stand-in single point with band energies (7 atoms, 100 k-points, bands at 2 k-points): 47 s on 16 vCPUs (AMD EPYC).", "Our DFT code, r²SCAN single point, 2 runs (7 atoms): 4 s (100 k-points) and 5 s (256 k-points) on 4 vCPUs (AMD EPYC).", "Our DFT code, r²SCAN single point with band energies, 2 runs (7 atoms, 100 k-points): 4 s (bands at 19 k-points) and 5 s (bands at 59 k-points) on 4 vCPUs (AMD EPYC).", "Our DFT code, HSE06 single point with band energies (7 atoms, 100 k-points, bands at 2 k-points): 28 s on 16 vCPUs (AMD EPYC).", "Our DFT code, r²SCAN single point with band energies (7 atoms, 128 k-points, bands at 4 k-points): 8 s on 4 vCPUs (AMD EPYC).", "Our DFT code, r²SCAN DFPT Γ-point phonons, permittivity and Born charges with their ground state (7 atoms, 121 k-points, further k-points of its own for the field's response): 15 s on 16 vCPUs (AMD EPYC).", "pydefect, finite-size charge corrections, 16 runs: 2 to 4 s each on 4 vCPUs (AMD EPYC), summing to 43 s.", "Its runs, timed or not, include those on the perfect crystal, and the semilocal search for the defect's structures."]}}